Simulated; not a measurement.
{"formula": "K2PaI2Br4", "space_group": "C2/m", "property": "band gap", "method": {"name": "HSE06, without phonons or spin–orbit coupling", "program": "dft", "known_error": "We have no test on such magnets, and in our tests on four magnetic dioxides of actinides HSE06 missed the measured gap by 0.3 eV on average."}, "notes": ["Spin–orbit coupling, which is left out, splits a partly filled f shell, and may change this gap markedly.", "Coordinates of k are in the reciprocal axes of the conventional cell.", "The remaining notes are on the crystal's structure and ground state.", "Few compounds of Pa have been made, so a missing competing phase is likelier than usual.", "A partly filled 5f shell has several states in r²SCAN, and a calculation can end in one that is up to 0.1 eV per atom above the lowest, with another gap and another ranking of the magnetic orders.", "r²SCAN puts the filled 5f levels of protactinium too high and the empty ones too low, so the real gap may be much wider than r²SCAN's, as it was by 1.5 to 2 eV in our tests of three dioxides.", "r²SCAN+rVV10 can choose the wrong magnetic order, or give one to a crystal that really has none."], "caution": "The crystal's structure or ground state is in some doubt; see the notes after the results.", "values": {"band_gap_eV": 3.26, "gap_type": "direct", "valence_top_at": "zone-boundary point k = (0, 0, 0.5)", "conduction_bottom_at": "zone-boundary point k = (0, 0, 0.5)", "least_direct_gap_eV": 3.26, "band_gap_with_spin_orbit_eV": null}, "structure": {"cell": {"a": 13.881, "b": 7.673, "c": 7.833, "beta": 124.64}, "sites": [["K", "4i", 0.245, 0, 0.7919], ["Pa", "2a", 0, 0, 0], ["I", "4i", 0.2572, 0, 0.3574], ["Br", "8j", 0.0503, 0.253, 0.8047]], "relaxed_in": "r²SCAN+rVV10", "starting_structure": "a calculated one from the Alexandria database"}, "ground_state": {"method": "r²SCAN+rVV10", "program": "dft", "energy_above_hull_meV_per_atom": 18, "band_gap_eV": 1.17, "band_gap_with_spin_orbit_eV": 1.0, "magnetic_order": "ferromagnetic", "kind_of_order_is_decided_in_this_method": false}, "notes_on_the_results": {"notes": ["Both edges belong to the majority spin.", "The valence bands are as high at the zone-boundary point k = (1, 0, 0), to within 0.01 eV.", "HSE06 with spin–orbit coupling isn't set up here for magnets. The change that the coupling makes in r²SCAN+rVV10 would leave a gap of 3.09 eV, but what it does to this partly filled shell there needn't hold in HSE06.", "The remaining notes are on the crystal's structure and ground state.", "The ground state's moments on protactinium are the spins alone, without the orbital moments that spin–orbit coupling brings. The real moments on protactinium, and their order, may be quite different, or they may vanish.", "The magnetic order is undecided, since the lowest states are too close to rank with confidence. The spins lie 7.7 Å or more apart and hardly couple, so they would be paramagnetic at all but the lowest temperatures.", "The gap depends on the order: in r²SCAN+rVV10 and on the same k-points, another state, with opposed spins and no net moment, has a gap that is 0.06 eV wider."]}, "run_times": {"this_property": ["HSE06 single point with band energies, 2 runs (9 atoms, 3×3×3 k-mesh, bands at 6 k-points, spin-polarised): 3.6 to 4.0 min each on 16 vCPUs (Intel Xeon).", "PBEsol+U single point, 2 runs (9 atoms, 2×2×2 k-mesh, spin-polarised): 12 to 21 s each on 4 vCPUs (Intel Xeon).", "PBEsol+U search for the lowest filling of the orbitals (9 atoms, 2×2×2 k-mesh, spin-polarised, light settings): 12 s on 4 vCPUs (Intel Xeon).", "Together these used 2.1 vCPU-hours."]}}